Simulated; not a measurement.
{"molecule": "WH2F4", "what": "How tetrafluorodihydridotungsten ionises, takes up an electron and breaks into ions, in the gas", "formula": "H2F4W", "about": "Each species is calculated as one molecule in vacuum, in its lowest form found. Molecules are chosen to fill series, and some have never been made.", "series": ["The ions of WHₙF4, in the gas", "The ions of WH₆₋ₙFₙ, in the gas", "The ions of WH2Fₙ, in the gas", "Ions by the loss of H from WH₆₋ₙFₙ, in the gas", "Ions by the loss of H from WH2Fₙ, in the gas", "Ions by the loss of F from WHₙF4, in the gas", "Ions by the loss of F from WH₆₋ₙFₙ, in the gas", "Ions by the loss of F from WH2Fₙ, in the gas"], "method": {"program": "PySCF 2.15.1, with density fitting. Our own code converges most of its orbitals, by direct minimisation, moves the atoms, and does some of its sums in a faster order.", "structures": "Relaxed in ωB97X-D3(BJ) and def2-TZVP (def2-SVP on C and H past 12 atoms), with core potentials beyond Kr, and with diffuse s and p functions for an anion. Differences of its forces gave the harmonic vibrations. Hirshfeld's charges and spins rest on spherical, spin-restricted Hartree–Fock atoms in their ground configurations, with fractional fillings.", "search": "A neutral's shapes, conformers and spins were searched with the learned potential OrbMol-v2, and then with DFT. Each ion was relaxed in its likely spins, first in def2-SVP, from the neutral's structure, from forms that the potential proposed and, with up to 8 atoms, from stretched and bent ones. It's the lowest form that any start reached, even if its bonds changed. Other isomers weren't searched for, and may lie lower. For WH2F4⁺, a low form with other bonds that the search had passed over was then tried in ωB97M-V. Whatever its spin, such a further form is given only if, with the shared terms, it's over 0.05 eV below the first in ωB97M-V, and below it in another functional too.", "energies": "Differences of single points on those structures, with all electrons and scalar relativity (X2C), in x2c-TZVPPall with diffuse s, p and d functions (on H, x2c-TZVPall with a diffuse s). Each electronic state is the lowest found in ωB97X-D3(BJ), and the other methods start from it. Open shells are unrestricted, and so is a singlet where that was found to lower it. The main method is ωB97M-V, whose VV10 term is added after convergence, and B2GP-PLYP is a double hybrid. Each species has the spin that is lowest in ωB97M-V, unless all three other functionals put another lower. PBE0, and r²SCAN more so, tend to spread a hole or an extra electron too widely, which makes such ions too stable. An anion counts only if it holds its electron, in ωB97M-V and at its own structure, since the energy of one that doesn't depends on the basis.", "CCSD(T)": "On BHandHLYP's determinant of the same state, in x2c-QZVPPall with diffuse s to f functions (on H, x2c-TZVPPall with diffuse s and p). The empty orbitals are cut to the natural ones with fillings over about 10⁻⁴, and MP2 adds the rest. The valence is correlated, with the outer core of groups 1 to 12 and the filled d shell of groups 13 and 14. It isn't extrapolated to a complete basis.", "shared_terms": "Every method's value includes the same spin–orbit shift, from two-component X2C with Boettger's screening, in a split-valence basis, with 30% exact and 70% non-collinear Slater exchange, whose spin part is scaled where a transition metal's spin would otherwise change. In tests that scaling itself lowered a state by up to 0.14 eV (2% of an ionisation energy), and which states had it isn't recorded. The shift can also miss much of a degenerate level's lowering, which matters most in small radicals of heavy metals. Adiabatic values and thresholds are for 0 K, with the same unscaled zero-point energies. Vertical ones have none. An affinity is positive where the anion lies below the neutral.", "neutrals_whose_search_was_refined_in_PBE0-D3(BJ)_in_dft": ["WHF4"]}, "checks_against_measurements": ["On 24 measured vertical ionisation energies of transition metals' compounds (d⁰ and d¹⁰ halides and oxides, metallocenes and two carbonyls), ωB97M-V is off by a mean of 0.22 eV (2.3%), which passes the limit of 5% that was set beforehand, as do its trends. It had no case like this one, so this counts as unchecked.", "On 23 measured adiabatic ionisation energies of transition metals' compounds (small oxides, carbonyls, Cp compounds and three monofluorides), ωB97M-V is off by a mean of 0.22 eV (2.9%), which passes the limit of 5% that was set beforehand, as do its trends. It had no case like this one, so this counts as unchecked.", "On 36 measured adiabatic electron affinities of transition metals' compounds (mostly oxides and carbonyls, with only two halides), ωB97M-V is off by a mean of 0.20 eV (9.8%), which passes the limit of 12% that was set beforehand, as do its trends. It had no case like this one, so this counts as unchecked.", "On 14 measured vertical detachment energies (two thirds of them of metal halides' closed-shell anions), ωB97M-V is off by a mean of 0.13 eV (2.7%), but that is too few to judge. It gave no value for 1 more. Its mean signed error is -2.0%, and its largest is 0.22 eV. Its differences between related molecules are 17% off, and 5 of the 5 that are clearly not zero have the right sign. The other methods' mean errors are PBE0-D3(BJ) 11.1% on 14, r²SCAN-D4 15.0% on 14, B2GP-PLYP-D3(BJ) 5.4% on 14, CCSD(T) 1.2% on 14.", "On 16 measured thresholds of dissociative ionisation (of halomethanes, three hydrides and three carbonyls), ωB97M-V is off by a mean of 0.25 eV (2.1%), which passes the limit of 3% that was set beforehand, as do its trends. It had no case like this one, so this counts as unchecked.", "Vertical affinities and the other thresholds have no check of their own."], "check_of_the_search": "120 of these molecules, of up to 25 atoms, were drawn at random and calculated again from other starts, with twice the search. Of 63 main-group ones, 59 kept their ionisation energies and adiabatic affinity within 0.05 eV (about 0.5% of an ionisation energy), and in 1 a value changed by over 0.2 eV or only one search found the ion. Of 57 with a transition metal, 54 kept their ionisation energies and adiabatic affinity within 0.05 eV (about 0.5% of an ionisation energy), and in none a value changed by over 0.2 eV or only one search found the ion.", "check_in_a_second_code": "Psi4 1.11 repeated ωB97M-V's single points for 56 small molecules drawn at random, from its own first guess and with no search for the electronic state. Of 99 adiabatic ionisation energies and affinities, 88 agree within 0.02 eV (about 0.2% of an ionisation energy, or 1% of an affinity), and 9 differ by over 0.1 eV. In 8 of those Psi4's total energies are the higher, as they would be if it stopped in a higher state. The median difference is 0.3 meV. ", "doubts": ["Some of these results are doubtful; see the notes after them."], "ionisation": {"vertical_ionisation_energy": {"eV": {"ωB97M-V": 11.99, "PBE0-D3(BJ)": 11.78, "r²SCAN-D4": 11.48, "B2GP-PLYP-D3(BJ)": 11.86, "CCSD(T)": 11.98}, "agreement": "They agree on its sign, and span 0.51 eV (4% of ωB97M-V's).", "of_which_eV": {"spin–orbit": 0.0}}, "adiabatic_ionisation_energy": {"the_ion_is": "rearranged", "eV": {"ωB97M-V": 8.76, "PBE0-D3(BJ)": 8.78, "r²SCAN-D4": 8.83, "B2GP-PLYP-D3(BJ)": 8.74, "CCSD(T)": 8.83}, "agreement": "They agree on its sign, and span 0.09 eV (1% of ωB97M-V's).", "of_which_eV": {"zero-point": -0.04, "spin–orbit": -0.07}}, "the_ion's_relaxation_from_the_neutral's_structure_in_ωB97M-V_eV": -3.12, "the_orbital_that_is_emptied_in_ωB97M-V": {"percent_on": {"H 1s": 36, "F 2p": 32, "W 5d": 29}, "rms_radius_Å": 1.6, "without_that_electron_it_is_a": "doublet"}, "notes": ["WH2F4⁺ has 1 new H–H contact at a bonding distance (0.76 Å).", "A spectrum is unlikely to show the adiabatic value, since that form is so unlike the neutral, and a barrier may lie between them.", "In the search's def2-SVP, the lowest form with the neutral's bonds is a doublet 2.6 eV higher, which may not be a minimum."]}, "attachment": {"vertical_electron_affinity": {"eV": {"ωB97M-V": 2.09, "PBE0-D3(BJ)": 1.99, "r²SCAN-D4": 1.79, "B2GP-PLYP-D3(BJ)": 1.98, "CCSD(T)": 2.06}, "agreement": "They agree on its sign, and span 0.30 eV (14% of ωB97M-V's).", "of_which_eV": {"spin–orbit": 0.02}}, "adiabatic_electron_affinity": {"eV": {"ωB97M-V": 2.65, "PBE0-D3(BJ)": 2.47, "r²SCAN-D4": 2.28, "B2GP-PLYP-D3(BJ)": 2.53, "CCSD(T)": 2.64}, "agreement": "They agree on its sign, and span 0.37 eV (14% of ωB97M-V's).", "of_which_eV": {"zero-point": 0.08, "spin–orbit": 0.0}}, "anion's_vertical_detachment_energy": {"eV": {"ωB97M-V": 3.21, "PBE0-D3(BJ)": 3.09, "r²SCAN-D4": 2.85, "B2GP-PLYP-D3(BJ)": 3.06, "CCSD(T)": 3.12}, "agreement": "They agree on its sign, and span 0.36 eV (11% of ωB97M-V's).", "of_which_eV": {"spin–orbit": 0.04}}, "the_ion's_relaxation_from_the_neutral's_structure_in_ωB97M-V_eV": -0.5, "the_extra_electron's_orbital_in_the_relaxed_anion_in_ωB97M-V": {"percent_on": {"W 5d": 77, "F 2p": 18, "beyond the free atoms' filled and partly filled shells": 4}, "rms_radius_Å": 1.3, "without_that_electron_it_is_a": "singlet"}}, "breaking": {"a_threshold_is": "The least energy that an electron has to bring, for two parts at rest in their lowest forms. An ion can appear later than that, since no barrier or rate of breaking is calculated, and attachment happens only at the molecule's resonances, which aren't calculated either. A negative threshold means that the step gives out energy. To break a bond into neutrals or an ion pair, an electron usually has to excite the molecule first, which can take several eV more than the energy given. Only the breaks that are listed were calculated, and another, such as one within a ligand or the loss of H2 or HX, may need less.", "breaks": [{"parts": [{"species": "WHF4", "name": "tetrafluorohydridotungsten", "spins": {"WHF4": "doublet", "WHF4⁺": "singlet", "WHF4⁻": "triplet"}, "in_ωB97M-V_eV": {"adiabatic ionisation energy": 9.05, "adiabatic electron affinity": 2.37}}, {"species": "H", "name": "hydrogen atom", "spins": {"H": "doublet", "H⁺": "singlet", "H⁻": "singlet"}, "in_ωB97M-V_eV": {"adiabatic ionisation energy": 13.45, "adiabatic electron affinity": 0.76}}], "thresholds": [{"bond dissociation energy at 0 K": "WH2F4 → WHF4 + H", "eV": {"ωB97M-V": 2.01, "PBE0-D3(BJ)": 2.06, "r²SCAN-D4": 2.26, "B2GP-PLYP-D3(BJ)": 2.04, "CCSD(T)": 2.08}, "agreement": "They agree on its sign, and span 0.25 eV (12% of ωB97M-V's).", "of_which_eV": {"zero-point": -0.27, "spin–orbit": -0.04}}, {"dissociative ionisation": "e⁻ + WH2F4 → WHF4⁺ + H + 2 e⁻", "eV": {"ωB97M-V": 11.06, "PBE0-D3(BJ)": 10.94, "r²SCAN-D4": 10.93, "B2GP-PLYP-D3(BJ)": 10.93, "CCSD(T)": 11.06}, "agreement": "They agree on its sign, and span 0.13 eV (1% of ωB97M-V's).", "of_which_eV": {"zero-point": -0.2, "spin–orbit": -0.03}, "dissociation_energy_of_WH2F4⁺_into_these_in_ωB97M-V_eV": 2.3}, {"dissociative ionisation": "e⁻ + WH2F4 → WHF4 + H⁺ + 2 e⁻", "eV": {"ωB97M-V": 15.46, "PBE0-D3(BJ)": 15.7, "r²SCAN-D4": 15.86, "B2GP-PLYP-D3(BJ)": 15.61, "CCSD(T)": 15.69}, "agreement": "They agree on its sign, and span 0.40 eV (3% of ωB97M-V's).", "of_which_eV": {"zero-point": -0.27, "spin–orbit": -0.04}, "dissociation_energy_of_WH2F4⁺_into_these_in_ωB97M-V_eV": 6.71}, {"dissociative attachment": "e⁻ + WH2F4 → WHF4⁻ + H", "eV": {"ωB97M-V": -0.36, "PBE0-D3(BJ)": -0.18, "r²SCAN-D4": 0.17, "B2GP-PLYP-D3(BJ)": -0.25, "CCSD(T)": -0.31}, "agreement": "They disagree on its sign, and span 0.53 eV (147% of ωB97M-V's).", "of_which_eV": {"zero-point": -0.35, "spin–orbit": -0.01}, "dissociation_energy_of_WH2F4⁻_into_these_in_ωB97M-V_eV": 2.29}, {"dissociative attachment": "e⁻ + WH2F4 → WHF4 + H⁻", "eV": {"ωB97M-V": 1.25, "PBE0-D3(BJ)": 1.48, "r²SCAN-D4": 1.58, "B2GP-PLYP-D3(BJ)": 1.53, "CCSD(T)": 1.36}, "agreement": "They agree on its sign, and span 0.33 eV (26% of ωB97M-V's).", "of_which_eV": {"zero-point": -0.27, "spin–orbit": -0.04}, "dissociation_energy_of_WH2F4⁻_into_these_in_ωB97M-V_eV": 3.9}, {"ion pair": "e⁻ + WH2F4 → WHF4⁺ + H⁻ + e⁻", "eV": {"ωB97M-V": 10.3, "PBE0-D3(BJ)": 10.36, "r²SCAN-D4": 10.25, "B2GP-PLYP-D3(BJ)": 10.42, "CCSD(T)": 10.34}, "agreement": "They agree on its sign, and span 0.17 eV (2% of ωB97M-V's).", "of_which_eV": {"zero-point": -0.2, "spin–orbit": -0.03}}]}, {"parts": [{"species": "WH2F3", "name": "trifluorodihydridotungsten", "spins": {"WH2F3": "doublet", "WH2F3⁺": "singlet", "WH2F3⁻": "singlet"}, "in_ωB97M-V_eV": {"adiabatic ionisation energy": 8.68, "adiabatic electron affinity": 2.23}}, {"species": "F", "name": "fluorine atom", "spins": {"F": "doublet", "F⁺": "triplet", "F⁻": "singlet"}, "in_ωB97M-V_eV": {"adiabatic ionisation energy": 17.43, "adiabatic electron affinity": 3.34}}], "thresholds": [{"bond dissociation energy at 0 K": "WH2F4 → WH2F3 + F", "eV": {"ωB97M-V": 4.78, "PBE0-D3(BJ)": 4.78, "r²SCAN-D4": 5.12, "B2GP-PLYP-D3(BJ)": 4.86, "CCSD(T)": 4.83}, "agreement": "They agree on its sign, and span 0.34 eV (7% of ωB97M-V's).", "of_which_eV": {"zero-point": -0.1, "spin–orbit": -0.02}}, {"dissociative ionisation": "e⁻ + WH2F4 → WH2F3⁺ + F + 2 e⁻", "eV": {"ωB97M-V": 13.46, "PBE0-D3(BJ)": 13.35, "r²SCAN-D4": 13.52, "B2GP-PLYP-D3(BJ)": 13.41, "CCSD(T)": 13.43}, "agreement": "They agree on its sign, and span 0.17 eV (1% of ωB97M-V's).", "of_which_eV": {"zero-point": -0.04, "spin–orbit": -0.02}, "dissociation_energy_of_WH2F4⁺_into_these_in_ωB97M-V_eV": 4.7}, {"dissociative ionisation": "e⁻ + WH2F4 → WH2F3 + F⁺ + 2 e⁻", "eV": {"ωB97M-V": 22.21, "PBE0-D3(BJ)": 22.21, "r²SCAN-D4": 22.65, "B2GP-PLYP-D3(BJ)": 22.23, "CCSD(T)": 22.15}, "agreement": "They agree on its sign, and span 0.50 eV (2% of ωB97M-V's).", "of_which_eV": {"zero-point": -0.1, "spin–orbit": -0.02}, "dissociation_energy_of_WH2F4⁺_into_these_in_ωB97M-V_eV": 13.46}, {"dissociative attachment": "e⁻ + WH2F4 → WH2F3⁻ + F", "eV": {"ωB97M-V": 2.56, "PBE0-D3(BJ)": 2.73, "r²SCAN-D4": 3.08, "B2GP-PLYP-D3(BJ)": 2.74, "CCSD(T)": 2.55}, "agreement": "They agree on its sign, and span 0.53 eV (21% of ωB97M-V's).", "of_which_eV": {"zero-point": -0.18, "spin–orbit": -0.05}, "dissociation_energy_of_WH2F4⁻_into_these_in_ωB97M-V_eV": 5.2}, {"dissociative attachment": "e⁻ + WH2F4 → WH2F3 + F⁻", "eV": {"ωB97M-V": 1.45, "PBE0-D3(BJ)": 1.56, "r²SCAN-D4": 1.84, "B2GP-PLYP-D3(BJ)": 1.51, "CCSD(T)": 1.48}, "agreement": "They agree on its sign, and span 0.39 eV (27% of ωB97M-V's).", "of_which_eV": {"zero-point": -0.1, "spin–orbit": -0.01}, "dissociation_energy_of_WH2F4⁻_into_these_in_ωB97M-V_eV": 4.09}, {"ion pair": "e⁻ + WH2F4 → WH2F3⁺ + F⁻ + e⁻", "eV": {"ωB97M-V": 10.12, "PBE0-D3(BJ)": 10.13, "r²SCAN-D4": 10.24, "B2GP-PLYP-D3(BJ)": 10.06, "CCSD(T)": 10.09}, "agreement": "They agree on its sign, and span 0.18 eV (2% of ωB97M-V's).", "of_which_eV": {"zero-point": -0.04, "spin–orbit": -0.02}}]}], "notes": ["In ωB97M-V the lowest dissociative ionisation here is e⁻ + WH2F4 → WHF4⁺ + H + 2 e⁻, at 11.06 eV. It's the lowest in the other methods too.", "In ωB97M-V the lowest dissociative attachment here is e⁻ + WH2F4 → WHF4⁻ + H, at -0.36 eV. It's the lowest in the other methods too."]}, "structures": [{"species": "WH2F4", "spin": "singlet", "starts_relaxed": {"by the learned potential": 16, "by DFT": 5}, "in_ωB97X-D3(BJ)": {"parts": [{"part": "W", "count": 1, "Hirshfeld_charge_e": 0.83}, {"part": "H", "count": 2, "distances_Å": {"W–H": 1.67}, "Hirshfeld_charge_e": -0.03}, {"part": "F", "count": 4, "distances_Å": {"W–F": 1.855}, "Hirshfeld_charge_e": -0.19}], "angles_degrees": {"F–W–F": [83, 90, 151], "F–W–H": [82, 124, 125], "H–W–H": [64]}, "zero_point_energy_eV": 0.708, "harmonic_wavenumbers_cm⁻¹": "91 192 236 284 346 373 662 679 695 736 748 878 1193 2133 2183", "atoms_Å": "W 0.000 0.000 0.000; H -0.890 -0.971 -1.026; H -0.075 -1.614 0.421; F 1.798 -0.258 0.379; F 0.669 0.641 -1.608; F -0.351 0.219 1.809; F -1.483 1.099 -0.184"}}, {"species": "WH2F4⁺", "spin": "doublet", "⟨S²⟩_in_ωB97M-V": 0.75, "starts_relaxed": {"by the learned potential": 20, "by DFT": 9}, "in_ωB97X-D3(BJ)": {"parts": [{"part": "W", "count": 1, "Hirshfeld_charge_e": 1.14, "Hirshfeld_spin": 0.77}, {"part": "H", "count": 1, "distances_Å": {"W–H": 2.217}, "Hirshfeld_charge_e": 0.09, "Hirshfeld_spin": 0.01}, {"part": "H", "count": 1, "distances_Å": {"W–H": 2.246}, "Hirshfeld_charge_e": 0.1, "Hirshfeld_spin": 0.01}, {"part": "F", "count": 1, "distances_Å": {"W–F": 1.813}, "Hirshfeld_charge_e": -0.09, "Hirshfeld_spin": 0.09}, {"part": "F", "count": 2, "distances_Å": {"W–F": 1.796}, "Hirshfeld_charge_e": -0.08, "Hirshfeld_spin": 0.03}, {"part": "F", "count": 1, "distances_Å": {"W–F": 1.803}, "Hirshfeld_charge_e": -0.09, "Hirshfeld_spin": 0.07}], "angles_degrees": {"F–W–F": [97, 98, 107, 108, 135], "F–W–H": [69, 77, 83, 84, 89, 163, 177], "H–W–H": [20]}, "zero_point_energy_eV": 0.666, "harmonic_wavenumbers_cm⁻¹": "104 126 173 210 215 282 384 396 613 767 785 789 815 961 4127", "atoms_Å": "W 0.000 0.000 0.000; H -0.768 -1.576 -1.357; H -0.387 -2.032 -0.875; F 0.834 -1.291 0.960; F 0.955 0.247 -1.500; F 0.350 1.592 0.771; F -1.751 -0.067 0.391"}}, {"species": "WH2F4⁻", "spin": "doublet", "⟨S²⟩_in_ωB97M-V": 0.75, "starts_relaxed": {"by the learned potential": 20, "by DFT": 8}, "in_ωB97X-D3(BJ)": {"parts": [{"part": "W", "count": 1, "Hirshfeld_charge_e": 0.46, "Hirshfeld_spin": 0.83}, {"part": "H", "count": 2, "distances_Å": {"W–H": 1.697}, "Hirshfeld_charge_e": -0.12, "Hirshfeld_spin": 0.01}, {"part": "F", "count": 2, "distances_Å": {"W–F": 1.932}, "Hirshfeld_charge_e": -0.31, "Hirshfeld_spin": 0.08}, {"part": "F", "count": 2, "distances_Å": {"W–F": 1.93}, "Hirshfeld_charge_e": -0.3, "Hirshfeld_spin": 0.0}], "angles_degrees": {"F–W–F": [88, 136, 171], "F–W–H": [80, 94, 144], "H–W–H": [64]}, "zero_point_energy_eV": 0.63, "harmonic_wavenumbers_cm⁻¹": "155 174 208 221 255 450 472 547 560 566 623 724 1181 1980 2044", "atoms_Å": "W 0.000 0.000 0.000; H -0.347 -1.178 -1.171; H -0.672 -1.443 0.589; F 1.819 -0.604 0.244; F 0.578 0.922 -1.593; F -0.060 0.395 1.887; F -1.713 0.874 -0.182"}}], "notes_on_the_results": {"doubts": ["The triplet of WH2F3⁻ lies too close to its singlet to be sure of its spin.", "In ωB97M-V, WH2F3⁻ is a mixture of spins (⟨S²⟩ is 0.32, against 0.00 for a pure singlet), and no energy is corrected for that."]}, "run_times": ["search over shapes, conformers and spins, with the learned potential OrbMol-v2, 2 runs (6 to 7 atoms): 19 s each on 4 vCPUs (AMD EPYC).", "ωB97X-D3(BJ) relaxations of a neutral species, with its vibrations, and its single points in four functionals and with spin–orbit coupling, and its ions at that structure, its Hartree–Fock orbitals and its dipole in small fields, in PySCF (7 atoms): 467 s on 8 vCPUs (Intel Xeon).", "CCSD(T) in a quadruple-zeta basis, in PySCF, 18 runs (6 to 7 atoms): 94 to 1,560 s each on 16 vCPUs (AMD EPYC, Intel Xeon).", "search over the ions' shapes, conformers and spins, with the learned potential OrbMol-v2, 3 runs (6 to 7 atoms): 25 to 39 s each on 4 vCPUs (AMD EPYC, Intel Xeon).", "ωB97X-D3(BJ) relaxations of a cation, with its vibrations, and its single points in four functionals and with spin–orbit coupling, in PySCF (7 atoms): 700 s on 8 vCPUs (AMD EPYC).", "ωB97X-D3(BJ) relaxations of an anion, with its vibrations, and its single points in four functionals and with spin–orbit coupling, in PySCF (7 atoms): 766 s on 8 vCPUs (AMD EPYC).", "ωB97X-D3(BJ) relaxations of a cation, with its vibrations, and its single points in four functionals and with spin–orbit coupling, in PySCF, 5 runs (1 to 7 atoms): 4 to 578 s each on 4 vCPUs (AMD EPYC).", "ωB97X-D3(BJ) relaxations of a neutral species, with its vibrations, and its single points in four functionals and with spin–orbit coupling, and its ions at that structure, its Hartree–Fock orbitals and its dipole in small fields, in PySCF, 4 runs (1 to 6 atoms): 6 to 1,189 s each on 4 vCPUs (AMD EPYC).", "ωB97X-D3(BJ) relaxations of an anion, with its vibrations, and its single points in four functionals and with spin–orbit coupling, in PySCF, 4 runs (1 to 6 atoms): 4 to 1,776 s each on 4 vCPUs (AMD EPYC).", "CCSD(T) in a quadruple-zeta basis, in PySCF, 6 runs (1 atoms): 4 to 8 s each on 4 vCPUs (AMD EPYC)."]}